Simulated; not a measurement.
{"formula": "Cu2HgSiSeS3", "space_group": "Cm", "property": "infrared spectrum", "method": {"name": "r²SCAN, from the harmonic vibrations at Γ and the Born charges", "program": "dft", "known_error": "In our tests of r²SCAN on 200 measured infrared and Raman lines of 41 crystals, half of the frequencies were within 1.6% and nine in ten within 7%, soft ones worst, but no intensity was compared with a measurement."}, "notes": ["By symmetry, the optical modes are 12A′ + 9A″, seen in both Raman and infrared spectra.", "Only a few kinds of bond are examined in naming a mode's motion, so it may also stretch others.", "The lines are at their harmonic, transverse frequencies. Stability away from Γ wasn't calculated. Intensities are areas, averaged over directions and for a mole of the formula as it's written. A relative one has the largest as 100. Brackets give the direction of the field that is absorbed. Only the main shares of the kinetic energy are given.", "The values leave out spin–orbit coupling.", "The remaining notes are on the crystal's structure and ground state.", "r²SCAN puts Cu's and Ag's filled d levels too high, so such a compound's gap is typically 0.6 to 1.1 eV too narrow, and can close."], "structure": {"cell": {"a": 7.843, "b": 7.825, "c": 6.487, "beta": 126.53}, "sites": [["Cu", "4b", 0, 0.2352, 0], ["Hg", "2a", 0.4923, 0, 0.488], ["Si", "2a", 0.9786, 0, 0.4771], ["Se", "2a", 0.3418, 0, 0.7573], ["S", "2a", 0.8973, 0, 0.7409], ["S", "4b", 0.3579, 0.2832, 0.2236]], "relaxed_in": "r²SCAN", "starting_structure": "a calculated one from the Open Quantum Materials Database"}, "values": {"infrared_active_lines": 21, "strongest_line_cm-1": 467, "its_intensity_km_per_mol": 753, "total_intensity_km_per_mol": 2424, "highest_polar_longitudinal_frequency_cm-1": 509, "lines": [{"frequency_cm-1": 39, "symmetry": "A″ (∥ b)", "relative_intensity": 2, "raman_active": true, "kinetic_energy": "Hg 51%, Cu 29%"}, {"frequency_cm-1": 45, "symmetry": "A′ (⊥ b)", "relative_intensity": 1, "raman_active": true, "kinetic_energy": "Hg 43%, Cu 37%"}, {"frequency_cm-1": 54, "symmetry": "A′ (⊥ b)", "relative_intensity": 1, "raman_active": true, "kinetic_energy": "Hg 56%, Cu 17%"}, {"frequency_cm-1": 76, "symmetry": "A″ (∥ b)", "relative_intensity": 0, "raman_active": true, "kinetic_energy": "Cu 90%"}, {"frequency_cm-1": 109, "symmetry": "A′ (⊥ b)", "relative_intensity": 0, "raman_active": true, "kinetic_energy": "Cu 82%"}, {"frequency_cm-1": 113, "symmetry": "A″ (∥ b)", "relative_intensity": 0, "raman_active": true, "kinetic_energy": "Cu 84%"}, {"frequency_cm-1": 139, "symmetry": "A′ (⊥ b)", "relative_intensity": 9, "raman_active": true, "kinetic_energy": "Cu 56%, Se 30%"}, {"frequency_cm-1": 151, "symmetry": "A″ (∥ b)", "relative_intensity": 20, "raman_active": true, "kinetic_energy": "Cu 43%, S 26%, Se 16%"}, {"frequency_cm-1": 154, "symmetry": "A′ (⊥ b)", "relative_intensity": 16, "raman_active": true, "kinetic_energy": "Se 39%, Cu 27%"}, {"frequency_cm-1": 193, "symmetry": "A″ (∥ b)", "relative_intensity": 3, "raman_active": true, "kinetic_energy": "Se 53%, S 27%"}, {"frequency_cm-1": 203, "symmetry": "A′ (⊥ b)", "relative_intensity": 0, "raman_active": true, "kinetic_energy": "Se 43%, S 28%, Cu 16%"}, {"frequency_cm-1": 251, "symmetry": "A″ (∥ b)", "relative_intensity": 9, "raman_active": true, "kinetic_energy": "S 84%"}, {"frequency_cm-1": 259, "symmetry": "A′ (⊥ b)", "relative_intensity": 13, "raman_active": true, "kinetic_energy": "S 71%, Se 19%", "motion": "stretches Cu–S"}, {"frequency_cm-1": 271, "symmetry": "A″ (∥ b)", "relative_intensity": 3, "raman_active": true, "kinetic_energy": "S 91%", "motion": "stretches Cu–S"}, {"frequency_cm-1": 272, "symmetry": "A′ (⊥ b)", "relative_intensity": 2, "raman_active": true, "kinetic_energy": "S 93%"}, {"frequency_cm-1": 281, "symmetry": "A′ (⊥ b)", "relative_intensity": 8, "raman_active": true, "kinetic_energy": "S 86%"}, {"frequency_cm-1": 292, "symmetry": "A″ (∥ b)", "relative_intensity": 1, "raman_active": true, "kinetic_energy": "S 91%", "motion": "stretches Cu–S"}, {"frequency_cm-1": 333, "symmetry": "A′ (⊥ b)", "relative_intensity": 8, "raman_active": true, "kinetic_energy": "S 64%, Si 23%"}, {"frequency_cm-1": 427, "symmetry": "A′ (⊥ b)", "relative_intensity": 66, "raman_active": true, "kinetic_energy": "Si 59%, S 37%", "motion": "stretches Si–S"}, {"frequency_cm-1": 467, "symmetry": "A″ (∥ b)", "relative_intensity": 100, "raman_active": true, "kinetic_energy": "Si 60%, S 40%", "motion": "stretches Si–S"}, {"frequency_cm-1": 492, "symmetry": "A′ (⊥ b)", "relative_intensity": 59, "raman_active": true, "kinetic_energy": "Si 63%, S 36%", "motion": "stretches Si–S"}]}, "ground_state": {"method": "r²SCAN", "program": "dft", "energy_above_hull_meV_per_atom": 30, "magnetic_order": "none"}, "notes_on_the_results": {"notes": ["The Born charges, as means over directions and each element's atoms, are 0.85 for Cu, 2.71 for Hg, 2.93 for Si, −1.62 for Se and −1.91 for S. A line's dipole needn't follow from the mean Born charges, since their principal values run from 2.02 to 3.11 for Hg, from −2.65 to −0.88 for Se and from −3.16 to −0.96 for S."]}, "run_times": {"this_property": ["r²SCAN DFPT Γ-point phonons, permittivity and Born charges with their ground state (8 atoms, 245 k-points, further k-points of its own for the field's response): 2.6 min on 16 vCPUs (AMD EPYC)."]}}